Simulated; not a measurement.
{"material": "amorphous SiO₂/largely crystalline HfO₂ with an oxide layer of 50% Dy and 50% Ra, at 3.6×10¹⁴ cations/cm²", "family": "thinner and thicker dipole layers between amorphous silica and largely crystalline hafnia", "design": {"dopant": "Ra", "codopant": "Dy", "share": 50, "cations": 4}, "added_cations_1e14_per_cm2": {"Dy": 1.81, "Ra": 1.81}, "method": "Learned potentials made this structure. NEP89 quenched the two films, and PET-MAD relaxed them, and then, with every mass set to 25 u, melted the middle of the stack at 5000 K, held it at 3200 K for 4.5 ps, cooled it to 1400 K in 9 ps and then to 100 K, and relaxed it. r²SCAN in our DFT code at 500 eV (PAW, Γ point, dipole correction) then relaxed it for up to 12 steps, towards 0.12 eV/Å. Atoms tagged 0 stayed where the potentials put them, and those tagged 2 moved as one body. The undoped stacks' and crystalline oxides' values were calculated beforehand in our DFT code, with the same PAW files. A threshold shift is the vacuum step of a blank, which is the same stack with a layer of HfO₂, less this stack's. The learned potential is poor for open 4f shells, so it melted Y in place of Dy, and only the DFT relaxation tells the two apart. There Dy is trivalent, with its 4f electrons held in the core, so their levels are left out of the gap. The blank's layer has as many cations as this one. What HSE06 adds to the blank is taken from a blank with eight. No cell was tested for whether bonds still join the silica to the hafnia.", "check_against_measurements": "At this dose the method failed its check. With La, Al and Y, mean shifts from the blank were 0.165 V off, where predicting no shift gives 0.166, though the three came out in the measured order. From the stack with no layer, which wasn't the check's zero, they were 0.05 V off. The measured values were interpolated or scaled from other doses, and the other elements and quantities are unchecked at this one. Measured with Dy alone, in other stacks: about −0.25 V from a 1 nm cap, of which an unknown share reached the interface (Van Elshocht et al., Journal of Vacuum Science and Technology B 27, 209, 2009). No measured shift was compared for Ra.", "limits": "There is no silicon channel, gate metal or fixed charge, and the layer was put at the interface by hand. The potentials have no explicit long-range electrostatics. PET-MAD's energies favour large dipoles more than r²SCAN's do, so it probably exaggerates differences between layers. The slab's free faces can set its gap. The melt's height is fixed by an assumed volume for each oxide, which the added thickness mostly repeats.", "note": "This is one small glass. Its step scatters from glass to glass by 0.6 to 1.2 V, depending on the layer, so only the mean of many is a prediction. A state's shares are as our DFT code divides it among the atoms, and another division would give other shares.", "caution": "Some of these results are doubtful; see the notes after them.", "zero_of_the_shifts": "The blank only adds HfO₂ to HfO₂, which should shift nothing, yet its vacuum step lies 0.21 ± 0.05 V from that of the stack with no layer, for an unknown cause. So the zero of these shifts is unsure by about that much, and those from the blank were mostly more negative than the measured ones.", "threshold_shift_of_all_cells_V": {"mean": -0.518, "standard_error": 0.079, "cells": 128, "mean_from_the_stack_with_no_layer": -0.305}, "r2SCAN": {"vacuum_step_hafnia_less_silica_eV": -0.443, "slab_gap_eV": 3.949, "highest_filled_state_shares": {"O": 0.94, "Si": 0.0, "Hf": 0.04, "Ra": 0.01, "Dy": 0.01}, "lowest_empty_state_shares": {"O": 0.68, "Si": 0.12, "Hf": 0.1, "Ra": 0.07, "Dy": 0.03}, "threshold_shift_V": -1.128, "largest_force_left_eV_per_angstrom": 0.109, "dopants": {"Dy": {"effective_coordination_number": 5.13, "oxygen_bond_angstrom": 2.25, "share_of_its_oxygens_on_Si": 0.45, "share_of_its_oxygens_on_Hf": 0.55}, "Ra": {"effective_coordination_number": 5.58, "oxygen_bond_angstrom": 2.782, "share_of_its_oxygens_on_Si": 0.38, "share_of_its_oxygens_on_Hf": 0.62}}, "Si_O_Si_bridges": 46, "oxygens_on_one_Si": 4, "O_O_bonds": 0}, "structure_from_the_learned_potentials": {"cell_angstrom": [10.5, 10.5, 28.0], "elements": "O O O O O Si Si O O O O O O O Si O O Si O O O Si Si Si Si O O Si O O O Si O Si O O O O O O O Si O O O Si O Si O O Si Si O O Si O Si O O Si Si O O O Si O Si O O Si O Si Hf Hf Hf Hf Hf O O O O Hf O O Hf O Hf Hf Hf O O O O Hf O Hf O O O O O O O O O O O O O O O Hf Hf O Hf O Hf O O O Hf O Hf O O O O Hf O Hf O Hf Hf Hf O O O O O O O O O Hf Ra O Ra O O Dy O Dy O", "tags": "111011110011111000011110100010110000011011011000010000010010110001100001212121212122212122111222111222212211211212212212111122111111212212212211111111111", "positions_angstrom": [[3.488, 8.498, 12.436], [2.559, 7.449, 10.277], [2.136, 4.566, 10.019], [6.349, 4.383, 5.712], [6.8, 8.98, 9.181], [3.444, 7.095, 11.595], [2.07, 4.471, 11.633], [4.954, 6.508, 11.412], [3.03, 7.819, 6.064], [0.044, 4.913, 8.442], [0.047, 0.204, 10.029], [8.462, 2.864, 12.13], [7.169, 10.204, 11.388], [7.142, 4.94, 11.273], [2.857, 9.928, 11.928], [4.617, 9.996, 6.232], [5.6, 1.878, 5.718], [1.66, 4.864, 8.498], [2.139, 3.711, 7.466], [2.648, 5.863, 12.309], [7.391, 7.571, 11.385], [7.774, 3.526, 10.771], [2.486, 8.785, 9.34], [7.954, 4.515, 5.976], [6.479, 6.357, 10.825], [3.749, 8.804, 8.413], [10.024, 2.492, 7.398], [2.183, 3.877, 5.845], [6.7, 2.785, 9.847], [4.959, 3.397, 7.791], [1.304, 9.955, 12.386], [10.098, 3.048, 12.65], [3.728, 3.622, 5.415], [8.817, 10.15, 6.112], [9.662, 0.844, 5.38], [1.021, 2.878, 5.25], [1.15, 9.013, 8.411], [5.608, 2.354, 12.62], [6.426, 6.401, 9.212], [2.187, 6.271, 7.903], [0.544, 4.366, 12.231], [4.245, 2.124, 11.795], [5.723, 0.973, 8.191], [9.216, 8.675, 9.913], [2.764, 10.026, 10.325], [6.803, 7.678, 8.263], [1.872, 5.429, 5.437], [10.202, 9.527, 8.894], [5.679, 7.827, 7.094], [3.672, 0.715, 12.408], [5.149, 3.364, 6.164], [10.038, 2.383, 5.77], [9.385, 9.998, 7.613], [8.171, 4.303, 7.591], [5.798, 0.552, 6.608], [4.296, 2.126, 10.161], [9.48, 3.697, 8.34], [8.848, 3.365, 5.23], [0.471, 1.916, 11.892], [4.233, 8.568, 6.899], [7.699, 8.97, 10.548], [9.121, 3.457, 9.876], [7.244, 10.468, 6.229], [8.555, 5.945, 5.459], [9.135, 7.288, 6.179], [3.132, 3.327, 12.138], [5.398, 2.341, 8.984], [8.223, 7.359, 7.538], [0.26, 7.228, 6.356], [1.817, 6.752, 6.392], [8.934, 8.699, 5.377], [0.105, 0.354, 11.66], [0.951, 1.353, 22.334], [5.212, 4.976, 18.518], [3.546, 3.104, 21.249], [10.299, 8.434, 18.586], [8.794, 6.603, 21.226], [3.853, 3.159, 18.929], [2.43, 4.852, 20.954], [6.324, 6.846, 18.159], [7.674, 4.854, 20.941], [2.473, 2.925, 17.285], [4.917, 3.108, 22.723], [7.359, 10.098, 22.759], [6.211, 1.352, 22.345], [1.108, 8.674, 16.951], [3.547, 6.605, 21.246], [7.813, 3.1, 17.549], [8.792, 10.103, 21.225], [2.103, 3.101, 22.77], [9.122, 6.375, 15.329], [2.386, 3.397, 15.361], [1.08, 10.08, 19.047], [6.211, 4.853, 22.343], [10.161, 3.103, 22.701], [0.956, 4.851, 22.336], [1.297, 1.217, 17.078], [9.355, 4.567, 17.112], [9.903, 3.087, 14.21], [4.956, 1.36, 20.764], [4.956, 8.354, 20.762], [7.36, 6.604, 22.757], [2.102, 6.604, 22.763], [3.83, 10.139, 19.152], [7.676, 8.353, 20.938], [10.203, 1.357, 20.744], [6.34, 3.197, 18.917], [9.054, 3.08, 19.158], [10.204, 8.357, 20.746], [6.548, 1.606, 16.969], [3.806, 1.254, 17.117], [6.213, 8.351, 22.341], [8.149, 6.347, 17.057], [7.359, 3.104, 22.759], [0.955, 8.354, 22.334], [3.88, 6.588, 19.134], [3.544, 10.106, 21.246], [4.915, 10.106, 22.717], [3.714, 8.411, 17.148], [2.101, 10.104, 22.767], [2.475, 10.114, 17.593], [8.75, 8.436, 17.094], [5.191, 1.413, 18.556], [6.232, 9.95, 18.247], [10.162, 6.604, 22.7], [4.915, 6.605, 22.722], [1.072, 3.007, 18.887], [5.058, 8.324, 18.66], [1.052, 6.743, 18.689], [2.443, 6.678, 17.144], [3.986, 5.167, 16.973], [0.081, 4.832, 18.732], [8.792, 3.104, 21.226], [10.422, 1.315, 18.655], [2.428, 1.356, 20.951], [10.204, 4.852, 20.748], [9.083, 1.45, 17.096], [2.43, 8.357, 20.953], [4.954, 4.858, 20.763], [9.023, 10.151, 19.033], [10.159, 10.109, 22.699], [7.675, 1.353, 20.948], [7.679, 10.254, 15.028], [7.806, 10.366, 16.992], [10.21, 8.585, 14.615], [6.769, 4.743, 16.864], [4.6, 4.263, 14.527], [9.397, 10.497, 12.632], [1.735, 6.527, 15.32], [0.401, 4.756, 15.284], [9.059, 6.508, 18.944], [7.45, 0.846, 13.132], [1.459, 4.792, 17.263]]}, "structure_after_r2SCAN": {"cell_angstrom": [10.5, 10.5, 28.0], "elements": "O O O O O Si Si O O O O O O O Si O O Si O O O Si Si Si Si O O Si O O O Si O Si O O O O O O O Si O O O Si O Si O O Si Si O O Si O Si O O Si Si O O O Si O Si O O Si O Si Hf Hf Hf Hf Hf O O O O Hf O O Hf O Hf Hf Hf O O O O Hf O Hf O O O O O O O O O O O O O O O Hf Hf O Hf O Hf O O O Hf O Hf O O O O Hf O Hf O Hf Hf Hf O O O O O O O O O Hf Ra O Ra O O Dy O Dy O", "tags": "111011110011111000011110100010110000011011011000010000010010110001100001212121212122212122111222111222212211211212212212111122111111212212212211111111111", "positions_angstrom": [[3.484, 8.551, 12.402], [2.526, 7.483, 10.267], [2.144, 4.583, 10.009], [6.349, 4.383, 5.712], [6.82, 8.992, 9.151], [3.427, 7.142, 11.574], [2.065, 4.505, 11.624], [4.936, 6.544, 11.391], [3.03, 7.819, 6.064], [0.044, 4.913, 8.442], [0.056, 0.26, 9.961], [8.455, 2.92, 12.114], [7.083, 10.204, 11.362], [7.118, 4.959, 11.229], [2.848, 9.985, 11.902], [4.617, 9.996, 6.232], [5.6, 1.878, 5.718], [1.66, 4.864, 8.498], [2.139, 3.711, 7.466], [2.65, 5.901, 12.28], [7.372, 7.581, 11.343], [7.757, 3.541, 10.757], [2.484, 8.819, 9.336], [7.954, 4.515, 5.976], [6.455, 6.373, 10.8], [3.749, 8.804, 8.413], [10.024, 2.492, 7.398], [2.183, 3.877, 5.845], [6.699, 2.779, 9.83], [4.959, 3.397, 7.791], [1.283, 10.036, 12.32], [10.092, 3.117, 12.63], [3.728, 3.622, 5.415], [8.817, 10.15, 6.112], [9.662, 0.844, 5.38], [1.021, 2.878, 5.25], [1.15, 9.013, 8.411], [5.602, 2.441, 12.568], [6.392, 6.407, 9.188], [2.187, 6.271, 7.903], [0.53, 4.448, 12.202], [4.226, 2.18, 11.792], [5.723, 0.973, 8.191], [9.22, 8.708, 9.937], [2.786, 10.068, 10.295], [6.803, 7.678, 8.263], [1.872, 5.429, 5.437], [10.202, 9.527, 8.894], [5.679, 7.827, 7.094], [3.662, 0.764, 12.4], [5.149, 3.364, 6.164], [10.038, 2.383, 5.77], [9.385, 9.998, 7.613], [8.171, 4.303, 7.591], [5.798, 0.552, 6.608], [4.276, 2.15, 10.15], [9.48, 3.697, 8.34], [8.848, 3.365, 5.23], [0.476, 2.015, 11.828], [4.233, 8.568, 6.899], [7.682, 8.995, 10.543], [9.107, 3.447, 9.863], [7.244, 10.468, 6.229], [8.555, 5.945, 5.459], [9.135, 7.288, 6.179], [3.117, 3.369, 12.123], [5.386, 2.34, 8.988], [8.223, 7.359, 7.538], [0.26, 7.228, 6.356], [1.817, 6.752, 6.392], [8.934, 8.699, 5.377], [0.1, 0.456, 11.586], [0.899, 1.659, 22.105], [5.133, 5.275, 18.272], [3.494, 3.409, 21.02], [10.26, 8.709, 18.366], [8.742, 6.909, 20.997], [3.793, 3.479, 18.667], [2.378, 5.157, 20.725], [6.256, 7.166, 17.888], [7.622, 5.16, 20.712], [2.398, 3.208, 17.034], [4.865, 3.413, 22.494], [7.307, 10.403, 22.53], [6.159, 1.657, 22.116], [1.08, 8.937, 16.755], [3.495, 6.91, 21.017], [7.743, 3.386, 17.343], [8.74, 10.408, 20.996], [2.051, 3.406, 22.541], [8.978, 6.583, 15.085], [2.295, 3.7, 15.128], [1.021, 10.382, 18.821], [6.159, 5.158, 22.114], [10.109, 3.408, 22.472], [0.904, 5.156, 22.107], [1.229, 1.504, 16.843], [9.287, 4.855, 16.902], [9.889, 3.2, 14.179], [4.904, 1.665, 20.535], [4.904, 8.659, 20.533], [7.308, 6.909, 22.528], [2.05, 6.909, 22.534], [3.762, 10.44, 18.92], [7.624, 8.658, 20.709], [10.151, 1.662, 20.515], [6.276, 3.486, 18.705], [9.001, 3.379, 18.935], [10.152, 8.663, 20.517], [6.495, 1.87, 16.774], [3.749, 1.546, 16.884], [6.161, 8.656, 22.112], [8.078, 6.626, 16.837], [7.307, 3.41, 22.53], [0.903, 8.66, 22.105], [3.827, 6.885, 18.906], [3.492, 10.412, 21.016], [4.863, 10.412, 22.488], [3.669, 8.708, 16.908], [2.049, 10.409, 22.538], [2.411, 10.407, 17.368], [8.731, 8.693, 16.909], [5.123, 1.708, 18.327], [6.171, 10.243, 18.08], [10.11, 6.91, 22.471], [4.863, 6.91, 22.493], [1.017, 3.302, 18.643], [4.985, 8.616, 18.432], [0.994, 7.031, 18.475], [2.364, 6.987, 16.895], [3.926, 5.494, 16.722], [0.019, 5.128, 18.508], [8.74, 3.41, 20.997], [10.37, 1.618, 18.427], [2.376, 1.661, 20.722], [10.152, 5.157, 20.519], [9.015, 1.737, 16.897], [2.378, 8.662, 20.724], [4.902, 5.163, 20.534], [8.963, 10.45, 18.805], [10.107, 10.414, 22.47], [7.623, 1.658, 20.719], [7.621, 10.408, 14.913], [7.764, 10.625, 16.87], [10.145, 8.798, 14.447], [6.683, 5.019, 16.648], [4.587, 4.621, 14.368], [9.349, 10.638, 12.502], [1.644, 6.814, 15.083], [0.318, 5.035, 15.086], [8.999, 6.789, 18.736], [7.382, 0.933, 13.06], [1.393, 5.095, 17.036]]}, "notes_on_the_results": {"known_limit": "Where our DFT code holds a lanthanide's 4f shell in the core, it uses pslibrary's PAW files with an added f projector. That projector was set by agreement with VASP, so a repeat in VASP isn't wholly independent. "}, "run_times": ["melt and quench of 2 cells with the learned potential PET-MAD, 64 runs (153 atoms): 2,595 to 5,361 s each on 4 vCPUs (AMD EPYC, Intel Xeon).", "r²SCAN relaxation in our DFT code, 128 runs (153 atoms): 208 to 2,687 s each on 16 vCPUs (AMD EPYC, Intel Xeon).", "HSE06 single point in our DFT code, 4 runs (153 atoms): 413 to 945 s each on 16 vCPUs (AMD EPYC, Intel Xeon)."]}